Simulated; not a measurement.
{"formula": "AuGaS2", "space_group": "Cc", "property": "point defect", "of": {"defect": "interstitial Au"}, "method": {"name": "DD-RSH-CAM supercell at one k-point, with the atoms held where r²SCAN left them after a search in PBEsol, and corrected for its size", "program": "VASP 6.6.1, with our DFT code for the band gap and the permittivities, and pydefect 0.10.1 for the correction"}, "notes": ["Charges from +3 to −3 were calculated, in a supercell of 48 atoms whose images lie 10.6 Å apart. There, at one mean-value k-point, away from Γ, VASP relaxed 16 defect structures with PBEsol, and then, with r²SCAN, the best at each charge that the defect held. A relaxation stops, often at its first step in the second functional, once it is predicted to gain under 4 meV more in the first or 8 meV in the second, and that gain is counted. One that runs out of steps may have up to 50 meV left. The size correction (after Kumagai and Oba) uses a static permittivity of 8.5 to 10.8 by axis.", "VASP then ran DD-RSH-CAM on five of the defect's structures and on the perfect cell, with the atoms held. Those are the states that were stable in r²SCAN or might become so, with any other spin that lay lowest in PBEsol but that neither of the two could hold, and the hybrid hasn't tested any other charge. The valence-band top is the perfect cell's highest level, moved by r²SCAN's step from its k-point to the true top, and the gap of 2.6 eV is DD-RSH-CAM's by our DFT code. These values leave out spin–orbit coupling, which narrows the ground state's gap by 0.15 eV. DD-RSH-CAM's share of exact exchange falls from 100% at short range to 15% at long range, which is the inverse of the crystal's electronic permittivity, and is half way between at 0.4 Å. Where a band edge is made of d levels whose shell isn't full, DD-RSH-CAM's gap can be far too wide: by 1 to 3 eV in the monoxides from MnO to NiO (Liu et al., 2020, J. Phys.: Condens. Matter 32, 015502). In our tests it is 0.7 eV too wide in TiO₂, whose shell is empty, and in LiCoO₂, whose cobalt has no moment, it is 6.5 eV where HSE06 gives 4.2.", "Only its likeliest places were calculated, so a lower one may have been missed. Only the nearest neighbours are listed, so longer bonds may be left out.", "The remaining notes are on the crystal's structure and ground state.", "The gap in r²SCAN is typically 20 to 30% too narrow, by our tests.", "With spin–orbit coupling a gap in r²SCAN is usually too narrow, so it needn't be nearer the real one than the gap without."], "caution": "Some of these results are doubtful; see the notes after them.", "values": {"host_band_gap_eV": 2.6, "stable_charges": [1, -1, -3], "transition_levels": [{"charges": "+1/-1", "above_valence_band_eV": 1.94, "below_conduction_band_eV": 0.66}, {"charges": "-1/-3", "above_valence_band_eV": 2.56, "below_conduction_band_eV": 0.04}]}, "structure": {"cell": {"a": 8.648, "b": 8.611, "c": 6.265, "beta": 131.18}, "sites": [["Au", "4a", 0, 0.0125, 0], ["Ga", "4a", 0.0865, 0.3797, 0.4597], ["S", "4a", 0.1691, 0.38, 0.1793], ["S", "4a", 0.2568, 0.1706, 0.7707]], "relaxed_in": "r²SCAN", "starting_structure": "a calculated one from the Alexandria database"}, "ground_state": {"method": "r²SCAN", "program": "our DFT code", "energy_above_hull_meV_per_atom": 34, "magnetic_order": "none"}, "notes_on_the_results": {"notes": ["As the Fermi level rises through the gap, the defect's charge goes from +1 to −1, then −3. (+1/−1) lies 1.94 eV above the valence-band top and 0.66 eV below the conduction-band bottom. It takes more than one electron at once (negative U), and there the charge 0 lies 0.28 eV higher. (−1/−3) lies 2.56 eV above the valence-band top and 0.04 eV below the conduction-band bottom. It takes more than one electron at once (negative U), and there the charge −2 lies 0.23 eV higher.", "Counting from the valence-band top, the study from r²SCAN's energies, in HSE06's gap of 2.1 eV, has (+1/−1) at 1.47 eV. That puts (+1/−1) 0.68 eV below HSE06's conduction-band bottom.", "At a charge of +1, it has 3 S at 2.39 to 2.59 Å and 1 Au at 2.90 Å. At a charge of −1, it has 2 Ga at 2.41 to 2.45 Å and 2 S at 2.42 to 2.56 Å, and one S atom has moved 1.2 Å away from it. At a charge of −3, it has 3 Ga at 2.48 to 2.57 Å and 2 Au at 2.75 to 2.89 Å, and 2 S atoms have moved 1.2 to 1.4 Å away from it.", "At a charge of −3 at least one starting structure didn't settle, or rearranged the whole cell, and is left out. Where Au has a partly filled d or f shell, its levels are less sure, since its structures and spins come from semilocal functionals, and a hybrid too can misplace such a shell. That near the conduction-band bottom, and at so high a charge, (−1/−3) may not lie in the gap at all, given the error of the correction for the cell's size.", "The remaining notes are on the crystal's structure and ground state.", "Learned potentials relaxed some other structures of this formula and put them higher, and DFT didn't calculate them, so one may still be lower."], "on_the_method": {"known_error": "This sort of defect wasn't checked systematically, but donors' levels deeper than 0.1 eV were 0.4 eV from measured ones on average, and anion vacancies' 0.2 eV."}}, "run_times": {"this_property": ["Our DFT code, r²SCAN DFPT permittivity and Born charges with their ground state (8 atoms, 100 k-points, further k-points of its own for the field's response): 38 s on 16 vCPUs (AMD EPYC).", "Our DFT code, RPA@r²SCAN dielectric matrix at one q-point with its ground state (8 atoms, 4 k-points, 732 empty bands, 150 eV screening cutoff): 35 s on 16 vCPUs (Intel Xeon).", "Our DFT code, DD-RSH-CAM single point (8 atoms, 60 k-points): 79 s on 16 vCPUs (Intel Xeon).", "Our DFT code, DD-RSH-CAM's screened stand-in single point with band energies (8 atoms, 60 k-points, bands at 4 k-points): 67 s on 16 vCPUs (AMD EPYC).", "Our DFT code, r²SCAN single point (8 atoms, 60 k-points): 22 s on 4 vCPUs (Intel Xeon).", "Our DFT code, HSE06 single point with band energies (8 atoms, 60 k-points, bands at 4 k-points): 75 s on 16 vCPUs (Intel Xeon).", "Our DFT code, r²SCAN single point with band energies (8 atoms, 5×5×5 k-mesh, bands at 4 k-points): 6 s on 4 vCPUs (AMD EPYC).", "Our DFT code, r²SCAN DFPT Γ-point phonons, permittivity and Born charges with their ground state (8 atoms, 100 k-points, further k-points of its own for the field's response): 90 s on 16 vCPUs (Intel Xeon).", "pydefect, finite-size charge corrections, 26 runs: 2 to 4 s each on 4 vCPUs, summing to 57 s.", "Its runs, timed or not, include those on the perfect crystal, and the semilocal search for the defect's structures."]}}